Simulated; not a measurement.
{"material": "amorphous In₇₈Ga₁₇Sn₅ oxide", "family": "amorphous oxide semiconductors", "design": {"base": "In", "second": "Sn", "second_percent": 5, "third": "Ga", "third_percent": 17, "fourth": null, "fourth_percent": 0}, "nominal_atomic_percent": {"Ga": 6.73, "In": 30.89, "O": 60.4, "Sn": 1.98}, "method": "One cell of this glass, which learned potentials quenched from the melt and DFT then relaxed. One cell's values scatter about the glass's. Springs kept the hot anions from pairing. So fast a quench leaves more disorder than a real glass has, and the composition may really crystallise or unmix. VASP then calculated the cells in r²SCAN+rVV10 at one k-point, without spin. A cell counts as relaxed if no force is over 0.15 eV/Å. A learned potential proposes how the ions follow a strain or a field, and directions in which it slides are pinned. That can leave one cell's modulus a fifth too high. The moduli are Voigt's averages, an upper bound. Neighbours are counted within 1.32 times the cation's usual distance to its three nearest anions, and their means are over the cations. The mean bond length averages each kind of bond's median. The formation energy is from the elements' crystals and molecules, whose runs had their own cutoff and k-meshes, with no correction. The electrons' responses are plain r²SCAN's. ε∞ is from our DFT code, by perturbation theory on a 3×3×3 mesh, with the cells as VASP had relaxed them. The ions' part of κ is VASP's, with Born charges from a finite field at one k-point. The spectrum is VASP's, of independent electrons on a 3×3×3 mesh, with the empty bands raised by HSE06's shift. Tauc's line is fitted where α is 30,000 to 200,000 per cm, and no gap is given where it ends well below the cells' lowest transitions. The index is at 633 nm, from our DFT code's ε∞, with that spectrum's dispersion.", "check_against_measurements": {"summary": "Against measurements on dense films and bulk glasses of oxides and oxynitrides, this method's mean error, and its root-mean-square error in a change, were: density 1% low and 5% (45 cases); Young's modulus 18% low and 21% (29 cases); index 1% high and 3% (34 cases); dielectric constant κ 3% low and 37% (76 cases); Tauc gap 13% low and 23% (31 cases, and 1 with no value). Over amorphous materials of all sorts, they were 1% high and 2% for 50 bond lengths, and 1% high and 13% for 53 coordination numbers. No formation energy or thermal conductivity was compared. Those cases had ε∞ from VASP's finite field at one k-point, so the index and κ with our DFT code's ε∞ haven't been compared with measurements.", "properties": {"density": {"bar": "met", "least_change_taken_as_resolved": "12%"}, "Young's modulus": {"bar": "missed, with an error in a change of 21% (23% among films), against a bar of 11% and 64% for predicting no change", "least_change_taken_as_resolved": "26%"}, "refractive index": {"bar": "missed, with an error in a change of 4.1% among films, against a bar of 3.5% and 19% for predicting no change", "least_change_taken_as_resolved": "7%"}, "dielectric constant κ": {"bar": "missed, with an error in a change of 37% (45% among films), against a bar of 15% and 90% for predicting no change", "least_change_taken_as_resolved": "57%"}, "mean bond length": {"bar": "missed, with an error in a change of 2.7% among films, against a bar of 2% and 22% for predicting no change", "least_change_taken_as_resolved": "4%"}, "mean coordination number": {"bar": "missed, with an error in a change of 13% (15% among films), against a bar of 10% and 69% for predicting no change", "least_change_taken_as_resolved": "17%"}}}, "atoms_in_the_cell": {"Ga": 7, "In": 31, "O": 61, "Sn": 2}, "density_g_per_cm3": 6.671, "youngs_modulus_gpa": 103.242, "mean_coordination": 5.575, "mean_bond_length_angstrom": 2.124, "formation_energy_ev_per_atom": -1.821, "static_dielectric_constant": 15.701, "refractive_index": 2.163, "bulk_modulus_gpa": 95.026, "shear_modulus_gpa": 39.139, "electronic_dielectric_constant": 4.399, "hse06_gap_between_levels_at_gamma_ev": 2.336, "failures": [], "structure_from_the_learned_potential": {"cubic_cell_side_angstrom": 10.971, "positions_angstrom": {"Ga": [[5.926, 3.911, 3.611], [5.805, 1.627, 1.14], [0.29, 7.476, 6.247], [9.749, 10.532, 6.484], [2.723, 5.318, 4.788], [1.223, 1.106, 7.972], [10.907, 0.589, 2.273]], "In": [[6.453, 1.539, 9.098], [3.814, 9.959, 8.272], [2.599, 3.254, 2.12], [9.884, 9.066, 3.583], [6.42, 3.859, 7.089], [2.76, 6.633, 10.282], [4.394, 6.738, 7.583], [4.522, 7.73, 4.57], [9.518, 0.554, 10.425], [7.612, 6.446, 2.561], [3.695, 3.407, 9.552], [8.426, 6.653, 7.208], [4.164, 0.199, 3.309], [4.678, 9.415, 0.472], [6.705, 5.084, 10.166], [2.028, 8.719, 2.525], [8.659, 3.415, 2.003], [1.781, 10.286, 5.448], [7.6, 9.005, 9.307], [1.407, 4.467, 7.341], [4.032, 1.961, 6.035], [2.345, 0.542, 0.082], [0.511, 5.744, 2.222], [0.244, 3.245, 10.432], [0.381, 9.077, 8.811], [7.462, 1.543, 4.801], [0.963, 2.537, 4.741], [9.299, 4.675, 4.856], [9.306, 3.065, 7.765], [7.699, 9.882, 1.378], [6.482, 9.952, 6.34]], "O": [[7.594, 3.421, 9.109], [7.694, 1.923, 6.955], [7.399, 4.954, 1.133], [10.636, 5.088, 0.375], [9.727, 2.353, 0.627], [10.72, 4.569, 8.756], [5.744, 3.047, 5.237], [2.964, 5.266, 8.676], [5.795, 10.758, 1.888], [0.744, 10.289, 3.452], [10.76, 3.558, 6.15], [10.583, 9.134, 5.537], [4.719, 5.573, 10.925], [8.304, 4.669, 6.73], [6.042, 5.63, 8.165], [2.966, 0.391, 7.024], [0.818, 7.529, 10.21], [5.371, 2.698, 10.607], [4.286, 4.436, 3.004], [2.667, 3.622, 5.784], [9.687, 6.67, 5.457], [4.149, 10.963, 10.126], [0.769, 2.153, 2.7], [8.277, 10.612, 5.392], [4.323, 5.939, 5.66], [2.333, 5.294, 1.107], [1.519, 6.116, 6.044], [7.181, 5.129, 4.113], [3.847, 8.059, 9.11], [6.729, 2.515, 2.57], [8.127, 8.372, 2.81], [3.04, 10.297, 1.623], [1.971, 2.718, 8.417], [3.358, 7.816, 0.979], [9.555, 5.206, 2.843], [5.565, 0.402, 5.015], [5.554, 7.206, 2.789], [0.3, 0.746, 6.332], [4.075, 1.809, 1.964], [9.2, 10.888, 2.541], [6.13, 10.541, 8.33], [7.446, 8.378, 7.357], [0.367, 0.145, 0.547], [0.238, 7.738, 2.542], [1.615, 10.699, 9.162], [4.899, 2.603, 7.909], [7.344, 0.789, 10.911], [1.493, 4.438, 3.604], [3.301, 9.399, 4.172], [8.318, 6.569, 9.51], [2.691, 1.2, 4.54], [9.032, 2.694, 4.045], [1.601, 8.783, 7.035], [9.064, 9.497, 10.708], [4.804, 8.642, 6.469], [10.512, 1.773, 8.962], [2.191, 2.687, 0.066], [6.492, 8.597, 0.062], [10.384, 7.296, 7.973], [9.609, 10.198, 8.269], [2.893, 6.78, 3.466]], "Sn": [[10.264, 6.268, 9.794], [4.13, 6.109, 1.858]]}}, "structure_relaxed_by_dft": {"cubic_cell_side_angstrom": 10.941, "positions_angstrom": {"Ga": [[5.908, 3.897, 3.596], [5.808, 1.615, 1.129], [0.322, 7.464, 6.244], [9.717, 10.541, 6.486], [2.741, 5.278, 4.765], [1.239, 1.121, 7.951], [10.835, 0.601, 2.241]], "In": [[6.423, 1.527, 9.059], [3.784, 9.925, 8.236], [2.579, 3.235, 2.125], [9.819, 9.068, 3.634], [6.394, 3.865, 7.039], [2.737, 6.624, 10.257], [4.364, 6.723, 7.558], [4.502, 7.712, 4.551], [9.494, 0.519, 10.372], [7.6, 6.424, 2.552], [3.701, 3.432, 9.547], [8.421, 6.642, 7.176], [4.156, 0.198, 3.289], [4.654, 9.38, 0.448], [6.68, 5.048, 10.136], [1.985, 8.721, 2.507], [8.66, 3.397, 1.991], [1.773, 10.264, 5.43], [7.57, 8.96, 9.286], [1.402, 4.461, 7.323], [4.023, 1.957, 6.006], [2.342, 0.555, 0.075], [0.503, 5.743, 2.225], [0.244, 3.233, 10.405], [0.385, 9.055, 8.817], [7.471, 1.514, 4.733], [0.919, 2.511, 4.721], [9.294, 4.67, 4.841], [9.281, 3.05, 7.732], [7.671, 9.835, 1.377], [6.47, 9.922, 6.31]], "O": [[7.582, 3.4, 9.065], [7.702, 1.888, 6.894], [7.364, 4.921, 1.136], [10.573, 5.065, 0.388], [9.713, 2.309, 0.631], [10.69, 4.572, 8.739], [5.729, 3.018, 5.214], [2.947, 5.276, 8.645], [5.776, 10.714, 1.875], [0.706, 10.287, 3.446], [10.731, 3.565, 6.145], [10.598, 9.136, 5.564], [4.686, 5.527, 10.891], [8.283, 4.666, 6.702], [6.001, 5.607, 8.152], [2.953, 0.41, 6.998], [0.802, 7.511, 10.217], [5.387, 2.715, 10.579], [4.25, 4.425, 3.018], [2.655, 3.599, 5.777], [9.685, 6.676, 5.423], [4.159, 0.014, 10.084], [0.755, 2.154, 2.668], [8.279, 10.544, 5.337], [4.349, 5.907, 5.637], [2.305, 5.274, 1.098], [1.558, 6.114, 6.038], [7.167, 5.113, 4.117], [3.854, 8.044, 9.116], [6.739, 2.486, 2.581], [8.086, 8.352, 2.835], [3.022, 10.28, 1.61], [1.978, 2.732, 8.421], [3.329, 7.799, 0.985], [9.517, 5.204, 2.831], [5.566, 0.381, 4.977], [5.541, 7.177, 2.778], [0.297, 0.78, 6.307], [4.081, 1.822, 1.959], [9.122, 10.885, 2.547], [6.115, 10.505, 8.296], [7.444, 8.364, 7.317], [0.365, 0.104, 0.53], [0.202, 7.732, 2.567], [1.628, 10.672, 9.139], [4.884, 2.61, 7.887], [7.333, 0.765, 10.861], [1.459, 4.419, 3.606], [3.274, 9.37, 4.156], [8.273, 6.555, 9.489], [2.68, 1.201, 4.504], [9.069, 2.675, 4.031], [1.649, 8.765, 7.056], [9.052, 9.422, 10.692], [4.778, 8.621, 6.457], [10.491, 1.767, 8.934], [2.191, 2.687, 0.074], [6.468, 8.546, 0.068], [10.364, 7.284, 7.963], [9.581, 10.184, 8.272], [2.871, 6.757, 3.457]], "Sn": [[10.217, 6.255, 9.785], [4.106, 6.091, 1.849]]}}, "run_times": ["r²SCAN response to a field in our DFT code, 4 runs (101 atoms): 29 to 35 s each on one H100."]}